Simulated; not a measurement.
{"formula": "HgZnSe2", "space_group": "I-42d", "property": "Pockels effect", "method": {"name": "r²SCAN perturbation theory for χ⁽²⁾, the Raman tensors and the Born charges, and r²SCAN+rVV10 finite displacements for the vibrations at Γ, in a clamped cell at 0 K and at low optical frequency", "program": "The DFT code, with our own scripts for combining those by Veithen, Gonze and Ghosez's formula", "known_error": "The error of these figures isn't known, since our tests against measurement counted no such run."}, "notes": ["A direction in square brackets is a lattice vector's.", "The values leave out spin–orbit coupling."], "caution": "Some of these results are doubtful; see the notes after them.", "values": {"largest_r_pm_per_V": null, "largest_n3r_pm_per_V": null, "largest_n3r_over_the_permittivity_along_the_field_pm_per_V": null}, "structure": {"cell": {"a": 5.914, "c": 11.631}, "sites": [["Hg", "4a", 0, 0, 0], ["Zn", "4b", 0, 0, 0.5], ["Se", "8d", 0.2815, 0.25, 0.125]], "relaxed_in": "r²SCAN+rVV10", "starting_structure": "a calculated one from the Alexandria database"}, "ground_state": {"method": "r²SCAN+rVV10", "program": "dft", "energy_above_hull_meV_per_atom": 17, "magnetic_order": "none"}, "notes_on_the_results": {"notes": ["This run failed a check, so its figures are only in these notes, as calculated, and aren't given as values. In r²SCAN+rVV10 the least direct gap is only 0.44 eV, under our limit of 0.7 eV, below which a response of third order depends strongly on the gap, and may not be converged.", "The electrons' response keeps r²SCAN's own gap, which is about 0.5 eV on its k-mesh, though a mesh can miss the band edges. The cell is clamped, as above its acoustic resonances, so the part that a piezoelectric strain adds is left out.", "r in pm/V, with its electrons' and its ions' parts in brackets, and x, y and z along a, b and c: r₆₃ = −12.5 (−5.30, −7.22), r₄₁ = −7.48 (−5.45, −2.04), and symmetry gives the rest.", "The largest coefficient for any polarisation of the light and direction of the field is 12.5 pm/V, for light polarised along [110] and a field along c. The clamped permittivity along that field is 17.9.", "Of that coefficient, taken as positive, the electrons give +5.30 pm/V and the ions +7.22. The ions' largest part comes from the vibration at 37 cm⁻¹ (+7.51 pm/V, with its kinetic energy 41% on Hg, 32% on Zn and 27% on Se).", "The electrons' refractive index n at low frequency is 3.007 for light polarised across c and 2.967 along it. A field E changes the refractive index n by −n³rE/2.", "The product n³r reaches 340 pm/V, for about the same light and field as r.", "The ratio of n³r to the clamped permittivity along the field reaches 19.0 pm/V, for about the same light and field as r.", "The remaining notes are on the crystal's structure and ground state.", "Only estimates put some other structures of this formula higher, so one may still be lower. They rest partly on a stored DFT result in the DFT code's r²SCAN, shifted by a fit to the scale of the DFT code's r²SCAN+rVV10, and partly on a structure that a learned potential relaxed, and DFT didn't.", "In r²SCAN+rVV10, a gap as narrow as this crystal's is often half the real one, or less."]}, "run_times": {"this_property": ["r²SCAN DFPT Raman tensors and χ⁽²⁾ with their ground state (8 atoms, 4×4×4 k-mesh, 9×9×9 k-mesh for the density and further k-points of its own for the field's response): 5.3 min on 16 vCPUs (AMD EPYC).", "r²SCAN+rVV10 finite-difference Γ-point phonons with their ground state (8 atoms, 200 k-points): 62 s on 16 vCPUs (AMD EPYC).", "r²SCAN DFPT permittivity and Born charges with their ground state (8 atoms, 200 k-points, further k-points of its own for the field's response): 44 s on 16 vCPUs (AMD EPYC).", "Together these used 1.9 vCPU-hours."]}}